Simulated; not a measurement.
{"formula": "BP", "crystal": "BP", "space_group": "F-43m", "property": "how much a point defect lowers the lattice thermal conductivity", "of": {"defect": "Cu on B's site", "site": "4a (0, 0, 0)", "charge": -2, "unpaired_electrons": 0, "guest's_distance_from_that_site_in_r²SCAN_Å": 0.0, "masses_amu": {"Cu": 63.5, "B": 10.8}, "1e20_per_cm3_as_percent_of_the_atoms": 0.12}, "series": ["Defects on B's site in BP, at a charge of −2, as scatterers of heat", "Cu on B's site in BP, at each charge, as a scatterer of heat", "Cu on B's site in different crystals, at a charge of −2, as a scatterer of heat"], "method": {"programs": "VASP 6.6.1 for the forces, phono3py 4.13 for three-phonon scattering and the Boltzmann equation, FourPhonon 1.3 for four-phonon scattering, and our own scripts for the sum over the three lowest branches, isotope scattering (by Tamura's formula), relaxations, force constants and T-matrix", "steps": ["The defect's spin and starting structure were taken from a separate search of ours in VASP, among several structures. By that search's energies in r²SCAN, set against HSE06's band edges, this is its stable charge for Fermi levels from 1.71 to 1.96 eV above the valence-band top, in a gap of 1.96 eV.", "It was relaxed in r²SCAN in supercells of 64 and 216 sites, and from r²SCAN's structure in HSE06 and in PBEsol in 64, each at that method's own lattice constants, in a uniform background charge. Since one k-point can distort a defect in the small supercell, r²SCAN relaxed it there with 4 symmetric ones, and the force that one alone then leaves was taken out of the other two methods' relaxations. Its distances and stretching constants are given for the large supercell in r²SCAN, and for the small one in the other two.", "In each of those, force constants were calculated for the guest and its first neighbours, and for any far-moved or spin-bearing atoms and their neighbours, by moves of ±0.02 Å, with symmetry used for equivalent atoms. In r²SCAN's small supercell that was done for the nearest 17 atoms, out to about the second neighbours, and every method takes the outer ones' part from there. HSE06 and PBEsol take the change from the small supercell to the large one from r²SCAN. Further out, to about 9 Å, the change in the force constants comes from the defect's strain and the pure crystal's third-order constants.", "Each phonon's rate of scattering is the T-matrix's, which holds to all orders for one defect in an endless crystal (after Mingo and others, 2010). It's averaged over the defect's orientations, multiplied by the concentration, and added to the phonon's other rates. A rate that is given for a frequency is a weighted mean over the phonons within about 12% of it, each scaled to it as the fourth power (or within about 20% and as the square, for the pure crystal's). So near a sharp resonance it can be far from the rate at that very frequency. Mass and bonds interfere, so their separate parts don't add up to the whole. A resonance here is a frequency at which one scattering channel's phase shift rises through an odd multiple of π/2, where that channel scatters as strongly as it can. It may be sharp or very broad, and is counted only if the shift goes on by at least 0.1π before it falls back. The shifts are found with the crystal's spectrum smoothed over about 0.2% of its highest frequency, so a resonance that needs a sharper feature of that spectrum, such as a flat band's edge, isn't counted. In 200 tests on coarser grids of frequencies and wavevectors, 96% gave the same result within 3%. In the others the lowest resonance moved by up to 60%, or was found on only one grid.", "The pure crystal was relaxed in each method, at 0 K and with no thermal expansion. HSE06's was relaxed in r²SCAN with the hybrid's change in the forces and stress added, as found in a supercell of 64 atoms.", "Its harmonic force constants come from moving each atom by ±0.02 Å, in r²SCAN in a supercell of 216 atoms. HSE06's and PBEsol's are those, plus the method's own difference from r²SCAN in 64 atoms. Each supercell has one k-point, away from Γ, and a cutoff of 420 eV. The dipoles' long-range part has VASP's Born charges in PBEsol, and the electronic permittivity in r²SCAN from our DFT code.", "Its third- and fourth-order constants were fitted to the forces in small, randomly shaken supercells, in r²SCAN and in PBEsol. HSE06 has no fit of its own. It takes r²SCAN's, with the third order multiplied by 1.04, the ratio of the two methods' cubic forces in one shaken supercell.", "The conductivity is the lattice's alone, with three-phonon, four-phonon and natural isotope scattering, and is a mean over directions unless one is named. Relaxation times were summed over a mesh of 29,791 wavevectors, except in the three lowest branches, which our own script summed over 6,000 distinct ones that crowd towards Γ. There the three- and four-phonon rates are interpolated, with the three-phonon ones near Γ calculated on meshes two and four times as fine. For longer waves than were calculated, both are taken to fall as the square of the frequency. What the full solution of the Boltzmann equation adds to the relaxation times' result was taken from a mesh of 9,261 wavevectors, and the tunnelling between branches was added."], "known_error": "This method missed our pass mark against measurements at 300 K. For 11 impurities that give few free carriers, r²SCAN's added thermal resistivity is typically off by a factor of 1.6, either way, where the mark was 1.5. The worst three are off by 2.5 to 3, and the conductivity itself typically by 22%. Of 21 pairs of their samples that differ clearly, 15 are in the right order. A twelfth impurity gave no result. It's much worse for dopants that give free carriers. For five in Si, 3C-SiC and GaN, the measured added resistivity is typically four times r²SCAN's, and can be far more, probably because the carriers' own scattering is left out. So these values aren't those of a crystal with that many free carriers. The change in the force constants is cut off beyond the nearest atoms, in every method alike. Against r²SCAN's own forces for a frozen sound wave, on ten dopants, that put the bonds' part of the scattering off by about 10% in the middle of the acoustic band, and by a typical factor of 1.5 (2.7 at worst) at the lowest frequencies tested, either way. Against published calculations of 12 defects, r²SCAN's added resistivity is within 40% for nine. For three shallow dopants it's about two to four times smaller than theirs, which we haven't explained."}, "results": {"r²SCAN": {"mean_conductivity_at_300_K_without_free_carriers_W_per_m_K": {"pure": 452, "1e17 per cm³": 446, "1e18 per cm³": 414, "1e19 per cm³": 307, "1e20 per cm³": 149, "1e21 per cm³": 54.5}, "defects_per_cm3_that_lower_it_by": {"a tenth": 1.3e+18, "half": 3.2e+19}, "with_1e20_defects_per_cm3": {"fall_at_300_K_percent": 67, "added_thermal_resistivity_at_300_K_m_K_per_kW": 4.5, "conductivity_at_300_K_with_part_of_the_scattering_W_per_m_K": {"the change of mass alone": 174, "the change of the bonds alone": 254}, "other_conductivities_W_per_m_K": {"at 200 K": {"pure": 903, "with_defects": 241}, "at 400 K": {"pure": 297, "with_defects": 114}, "at 600 K": {"pure": 177, "with_defects": 81.3}, "with boundaries that limit free paths to 20 nm, at 300 K": {"pure": 34.1, "with_defects": 26.0}, "with boundaries that limit free paths to 100 nm, at 300 K": {"pure": 105, "with_defects": 55.1}, "with boundaries that limit free paths to 1000 nm, at 300 K": {"pure": 272, "with_defects": 89.6}}, "below_which_half_of_the_heat_is_carried_by_relaxation_times_at_300_K": {"frequency_THz": {"pure": 5.7}, "free_path_nm": {"pure": 540}}, "mean_scattering_rates_of_phonons_at_300_K_per_ns": {"1.5 THz": {"by_the_defects": 0.16, "by_their_mass_alone": 0.11, "by_their_bonds_alone": 0.037, "in_the_pure_crystal": 2.3}, "2 THz": {"by_the_defects": 0.6, "by_their_mass_alone": 0.38, "by_their_bonds_alone": 0.12, "in_the_pure_crystal": 4.8}, "3 THz": {"by_the_defects": 5.6, "by_their_mass_alone": 2.6, "by_their_bonds_alone": 0.63, "in_the_pure_crystal": 7.2}, "4 THz": {"by_the_defects": 83, "by_their_mass_alone": 14, "by_their_bonds_alone": 2.3, "in_the_pure_crystal": 6.8}, "6 THz": {"by_the_defects": 100, "by_their_mass_alone": 220, "by_their_bonds_alone": 31, "in_the_pure_crystal": 15}, "8 THz": {"by_the_defects": 110, "by_their_mass_alone": 85, "by_their_bonds_alone": 120, "in_the_pure_crystal": 36}}}, "lowest_resonance": {"frequency_THz": 4.8}, "the_guest's_neighbours": [{"to": "4 P", "distance_Å": 2.11, "stretching_constant_eV_per_Å2": 10.6}], "B's_neighbours_in_the_pure_crystal": [{"to": "4 P", "distance_Å": 1.96, "stretching_constant_eV_per_Å2": 9.3}], "principal_stiffnesses_against_moving_that_atom_alone_eV_per_Å2": {"Cu": [16.7, 16.7, 16.7], "B in the pure crystal": [19.9, 19.9, 19.9]}}, "HSE06": {"mean_conductivity_at_300_K_without_free_carriers_W_per_m_K": {"pure": 513, "1e17 per cm³": 507, "1e18 per cm³": 470, "1e19 per cm³": 343, "1e20 per cm³": 159, "1e21 per cm³": 57.7}, "defects_per_cm3_that_lower_it_by": {"a tenth": 1.3e+18, "half": 2.9e+19}, "with_1e20_defects_per_cm3": {"fall_at_300_K_percent": 69, "added_thermal_resistivity_at_300_K_m_K_per_kW": 4.3, "conductivity_at_300_K_with_part_of_the_scattering_W_per_m_K": {"the change of mass alone": 190, "the change of the bonds alone": 256}, "other_conductivities_W_per_m_K": {"at 200 K": {"pure": 1010, "with_defects": 255}, "at 400 K": {"pure": 339, "with_defects": 122}, "at 600 K": {"pure": 202, "with_defects": 88.3}, "with boundaries that limit free paths to 20 nm, at 300 K": {"pure": 35.3, "with_defects": 26.6}, "with boundaries that limit free paths to 100 nm, at 300 K": {"pure": 112, "with_defects": 57.1}, "with boundaries that limit free paths to 1000 nm, at 300 K": {"pure": 305, "with_defects": 93.3}}, "below_which_half_of_the_heat_is_carried_by_relaxation_times_at_300_K": {"frequency_THz": {"pure": 5.9}, "free_path_nm": {"pure": 550}}, "mean_scattering_rates_of_phonons_at_300_K_per_ns": {"1.5 THz": {"by_the_defects": 0.17, "by_their_mass_alone": 0.11, "by_their_bonds_alone": 0.046, "in_the_pure_crystal": 2.2}, "2 THz": {"by_the_defects": 0.64, "by_their_mass_alone": 0.37, "by_their_bonds_alone": 0.15, "in_the_pure_crystal": 4.2}, "3 THz": {"by_the_defects": 6.4, "by_their_mass_alone": 2.5, "by_their_bonds_alone": 0.78, "in_the_pure_crystal": 6.2}, "4 THz": {"by_the_defects": 140, "by_their_mass_alone": 14, "by_their_bonds_alone": 2.9, "in_the_pure_crystal": 6.6}, "6 THz": {"by_the_defects": 84, "by_their_mass_alone": 220, "by_their_bonds_alone": 51, "in_the_pure_crystal": 12}, "8 THz": {"by_the_defects": 110, "by_their_mass_alone": 85, "by_their_bonds_alone": 130, "in_the_pure_crystal": 32}}}, "lowest_resonance": {"frequency_THz": 4.5}, "the_guest's_neighbours": [{"to": "4 P", "distance_Å": 2.11, "stretching_constant_eV_per_Å2": 10.9}], "B's_neighbours_in_the_pure_crystal": [{"to": "4 P", "distance_Å": 1.96, "stretching_constant_eV_per_Å2": 10.1}], "principal_stiffnesses_against_moving_that_atom_alone_eV_per_Å2": {"Cu": [15.9, 15.9, 15.9], "B in the pure crystal": [21.0, 21.0, 21.0]}}, "PBEsol": {"mean_conductivity_at_300_K_without_free_carriers_W_per_m_K": {"pure": 475, "1e17 per cm³": 470, "1e18 per cm³": 435, "1e19 per cm³": 318, "1e20 per cm³": 150, "1e21 per cm³": 54.9}, "defects_per_cm3_that_lower_it_by": {"a tenth": 1.3e+18, "half": 2.9e+19}, "with_1e20_defects_per_cm3": {"fall_at_300_K_percent": 68, "added_thermal_resistivity_at_300_K_m_K_per_kW": 4.6, "conductivity_at_300_K_with_part_of_the_scattering_W_per_m_K": {"the change of mass alone": 179, "the change of the bonds alone": 239}, "other_conductivities_W_per_m_K": {"at 200 K": {"pure": 938, "with_defects": 242}, "at 400 K": {"pure": 314, "with_defects": 115}, "at 600 K": {"pure": 187, "with_defects": 82.3}, "with boundaries that limit free paths to 20 nm, at 300 K": {"pure": 33.5, "with_defects": 25.5}, "with boundaries that limit free paths to 100 nm, at 300 K": {"pure": 104, "with_defects": 54.4}, "with boundaries that limit free paths to 1000 nm, at 300 K": {"pure": 280, "with_defects": 88.9}}, "below_which_half_of_the_heat_is_carried_by_relaxation_times_at_300_K": {"frequency_THz": {"pure": 5.5}, "free_path_nm": {"pure": 600}}, "mean_scattering_rates_of_phonons_at_300_K_per_ns": {"1.5 THz": {"by_the_defects": 0.2, "by_their_mass_alone": 0.12, "by_their_bonds_alone": 0.053, "in_the_pure_crystal": 2.5}, "2 THz": {"by_the_defects": 0.77, "by_their_mass_alone": 0.43, "by_their_bonds_alone": 0.17, "in_the_pure_crystal": 4.5}, "3 THz": {"by_the_defects": 8.9, "by_their_mass_alone": 3.0, "by_their_bonds_alone": 0.92, "in_the_pure_crystal": 5.9}, "4 THz": {"by_the_defects": 280, "by_their_mass_alone": 18, "by_their_bonds_alone": 3.6, "in_the_pure_crystal": 6.4}, "6 THz": {"by_the_defects": 79, "by_their_mass_alone": 180, "by_their_bonds_alone": 100, "in_the_pure_crystal": 13}, "8 THz": {"by_the_defects": 110, "by_their_mass_alone": 74, "by_their_bonds_alone": 120, "in_the_pure_crystal": 41}}}, "lowest_resonance": {"frequency_THz": 4.3}, "the_guest's_neighbours": [{"to": "4 P", "distance_Å": 2.1, "stretching_constant_eV_per_Å2": 11.1}], "B's_neighbours_in_the_pure_crystal": [{"to": "4 P", "distance_Å": 1.96, "stretching_constant_eV_per_Å2": 9.5}], "principal_stiffnesses_against_moving_that_atom_alone_eV_per_Å2": {"Cu": [16.1, 16.1, 16.1], "B in the pure crystal": [19.6, 19.6, 19.6]}}}, "agreement": "At 300 K, 1e20 of these defects per cm³ lower the mean conductivity by 67% in r²SCAN, 69% in HSE06 and 68% in PBEsol. So the methods agree closely on the added resistivity, whose largest value is 1.05 times the smallest. Beside that of the B that it replaces, the guest's mean stiffness is 16% lower in r²SCAN, 24% lower in HSE06 and 18% lower in PBEsol. In every method the change of mass alone scatters more than that of the bonds. The lowest resonance is at 4.8 THz in r²SCAN, 4.5 THz in HSE06 and 4.3 THz in PBEsol.", "structure": {"host": {"cell_in_Å": {"r²SCAN": {"a": 4.532}, "HSE06": {"a": 4.516}, "PBEsol": {"a": 4.521}}, "sites_in_r²SCAN": [["B", "4a", 0.0, 0.0, 0.0], ["P", "4c", 0.25, 0.25, 0.25]], "starting_structure": "a measured one from the Crystallography Open Database"}, "the_guest's_place_in_r²SCAN_as_fractions_of_the_cell": [0.0, 0.0, 0.0], "nearby_atoms_in_r²SCAN_in_Å_from_the_guest_with_x_along_a_and_y_in_the_plane_of_a_and_b": [["Cu", 0.0, 0.0, 0.0], ["P", 1.22, 1.22, 1.22], ["P", -1.22, -1.22, 1.22], ["P", -1.22, 1.22, -1.22], ["P", 1.22, -1.22, -1.22], ["B", -0.02, -2.29, 2.29], ["B", 2.3, 2.3, 0.02], ["B", -2.29, -2.29, 0.02], ["B", -2.3, 0.02, -2.3], ["B", -0.02, 2.3, -2.3], ["B", 2.3, 0.02, 2.3], ["B", 2.3, -2.3, -0.02], ["B", 0.02, -2.3, -2.3], ["B", 2.3, -0.02, -2.3], ["B", -2.3, 2.3, -0.02], ["B", -2.29, -0.02, 2.29], ["B", 0.02, 2.3, 2.3]]}, "notes": {"on all the methods": ["These values are for this defect alone, spread at random, with no clusters or precipitates. The higher concentrations may be far more than the crystal can dissolve.", "A charged defect comes with free carriers or with other defects that balance its charge, and their own scattering is left out, as is any heat that carriers conduct. For a shallow dopant, the free carriers can scatter more than the dopant does.", "Spin–orbit coupling is left out.", "In r²SCAN, the added resistivity at 1e20 per cm³ changes by 0.27% without the finest mesh of wavevectors, by relaxation times, and by 0.8% if the second neighbours' own force constants come from the strain alone.", "In the small supercell, one k-point leaves a force of up to 0.13 eV/Å in r²SCAN on the structure that was relaxed with several. So the defect feels its periodic images strongly there, and the other methods' differences from r²SCAN are less sure.", "The pure crystal's own force constants and scattering rates were calculated once beforehand, in 77 core-hours, which the runs below leave out.", "VASP prints its BRMIX warning once in a charged cell's first, rough run, since that starts from neutral atoms' density. That one is harmless."]}, "run_times": ["r²SCAN relaxation in VASP (64 atoms): 383 s on 32 vCPUs (AMD EPYC).", "r²SCAN relaxation in VASP, 2 runs (64 to 216 atoms): 163 to 1,873 s each on 16 vCPUs (AMD EPYC, Intel Xeon).", "r²SCAN force constants in VASP, 3 runs (64 to 216 atoms): 488 to 1,552 s each on 16 vCPUs (AMD EPYC).", "the change in the force constants, and the supercell's stability, 4 runs: 1 to 2 s each on 4 vCPUs (AMD EPYC).", "the T-matrix, and the Boltzmann equation in phono3py, 3 runs: 343 to 423 s each on 16 vCPUs (AMD EPYC, Intel Xeon).", "the scattering's phase shifts, for any resonances, 3 runs: 70 to 120 s each on 16 vCPUs (AMD EPYC).", "HSE06 relaxation in VASP (64 atoms): 173 s on 16 vCPUs (AMD EPYC).", "HSE06 force constants in VASP (64 atoms): 700 s on 16 vCPUs (AMD EPYC).", "PBEsol relaxation in VASP (64 atoms): 36 s on 16 vCPUs (AMD EPYC).", "PBEsol force constants in VASP (64 atoms): 108 s on 16 vCPUs (Intel Xeon)."]}